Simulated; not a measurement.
{"formula": "MgInCrO4", "space_group": "P4_122", "property": "Bader charges", "method": {"name": "r²SCAN+U (U = 1 eV on Cr), with Bader's analysis of the density", "program": "our DFT code", "known_error": "In our tests on over 100 crystals, our DFT code's and VASP's mean charges of an element differed by 0.01 e in the median, and by about 0.3 e at most, in perchlorates, where our DFT code's match a calculation with all the electrons."}, "notes": ["Sites are numbered by element in the order of the structure's list, and are given only where an element's atoms differ by 0.05 e or more.", "A Bader charge is not an oxidation state: in a salt it's usually smaller, and in an alloy it also counts how the atoms share the space.", "Our own script averages the atoms' charges, and gives any maximum of the density on a bond between two like atoms of a non-metal or metalloid to those atoms.", "The remaining notes are on the crystal's structure and ground state.", "In our tests on oxides, the gap in r²SCAN with a U missed measured ones by 0.5 eV on average, and was about as often too wide as too narrow.", "r²SCAN+U can choose the wrong magnetic order, or give one to a crystal that really has none."], "values": {"mean_charges_e": {"Mg": 1.75, "In": 1.86, "Cr": 1.87, "O": -1.37}, "charges_of_unlike_sites_e": {"O1": -1.41, "O2": -1.34}, "mean_basin_volumes_Å3": {"Mg": 4.5, "In": 14.2, "Cr": 7.7, "O": 13.2}}, "structure": {"cell": {"a": 6.083, "c": 8.568}, "sites": [["Mg", "4a", 0, 0.2488, 0], ["In", "4c", 0.2505, 0.2505, 0.375], ["Cr", "4b", 0.5, 0.2495, 0], ["O", "8d", 0.0292, 0.259, 0.7579], ["O", "8d", 0.2583, 0.4753, 0.983]], "relaxed_in": "r²SCAN+U (U = 1 eV on Cr)", "starting_structure": "a calculated one from the Open Quantum Materials Database"}, "ground_state": {"method": "r²SCAN+U", "program": "our DFT code", "energy_above_hull_meV_per_atom": 24, "magnetic_order": "antiferromagnetic"}, "run_times": {"this_property": ["Our DFT code, r²SCAN+U single point with Bader charges (56 atoms, 54 k-points, spin-polarised): 84 s on 16 vCPUs (AMD EPYC)."]}}